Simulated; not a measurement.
{"formula": "Ag2MnF8", "space_group": "C2/m", "property": "effective masses", "method": {"name": "r²SCAN+U without spin–orbit coupling or phonons, as the bare bands' conductivity masses, averaged over each edge's carriers at 300 K", "program": "The DFT code and BoltzTraP2 26.3.1"}, "notes": ["A carrier's mass is the harmonic mean over directions.", "The distance to the next band is the least at one k-point, among the states within 0.1 eV of the edge.", "The moments are held in their order, which a real crystal may have lost at 300 K. Another order, even of nearly the same energy, can halve or double a heavy mass.", "Values are capped at 50 mₑ. A heavier mass is only rough, and the interpolation's noise can make it far too light.", "These masses can depend strongly on the U, and with the same U two codes differed by a quarter in one of our tests. Real carriers in such a crystal may hop as small polarons, which are left out.", "The remaining notes are on the crystal's structure and ground state.", "r²SCAN+U can choose the wrong magnetic order, or give one to a crystal that really has none."], "caution": "Some of these results are doubtful; see the notes after them.", "values": {"electron_mass_mₑ": 9.8, "electron_masses_by_direction_mₑ": {"along c": 4.4, "along b": 17, "normal to the bc plane": "over 50"}, "electron_density_of_states_mass_mₑ": 12, "effective_density_of_conduction_states_at_300_K_per_cm3": 1.1e+21, "distance_to_the_next_conduction_band_of_its_spin_eV": 0.06, "hole_mass_mₑ": 2.9, "hole_masses_by_direction_mₑ": {"along c": 1.8, "along b": 2.2, "normal to the bc plane": "over 50"}, "hole_density_of_states_mass_mₑ": 6.4, "effective_density_of_valence_states_at_300_K_per_cm3": 4.1e+20, "distance_to_the_next_valence_band_of_its_spin_eV": 0.01}, "structure": {"cell": {"a": 8.875, "b": 7.045, "c": 4.638, "beta": 94.54}, "sites": [["Ag", "4i", 0.359, 0, 0.7399], ["Mn", "2a", 0, 0, 0], ["F", "4i", 0.1242, 0, 0.7036], ["F", "4i", 0.412, 0, 0.2536], ["F", "8j", 0.1194, 0.1798, 0.1784]], "relaxed_in": "r²SCAN+U (U = 1.7 eV on Mn)", "starting_structure": "a calculated one from the Alexandria database"}, "ground_state": {"method": "r²SCAN+U", "program": "dft", "energy_above_hull_meV_per_atom": 39, "magnetic_order": "antiferromagnetic"}, "notes_on_the_results": {"notes": ["Electrons: 4.36 mₑ along c, 16.6 along b and 62 normal to the bc plane, with a harmonic mean of 9.81. Their density-of-states mass, with all bands and valleys, is 12.2 mₑ. At the edge's own wavevector, the next band of its spin lies 0.36 eV higher. Among the states within 0.1 eV of the edge, that vertical distance falls to about 0.06 eV.", "Holes: 1.78 mₑ along c, 2.18 along b and 57 normal to the bc plane, with a harmonic mean of 2.89. Their density-of-states mass, with all bands and valleys, is 6.42 mₑ. At the edge's own wavevector, the next band of its spin lies 0.14 eV lower. Among the states within 0.1 eV of the edge, that vertical distance falls to about 0.01 eV.", "The gap of these bands, 0.77 eV, is well under HSE06's, 2.49, but HSE06 can overstate the gaps of such compounds, so either may be the nearer.", "The magnetic cell is twice as large as the crystal's primitive cell. That folds the bands, so the next band can be the same one, brought from another wavevector.", "The remaining notes are on the crystal's structure and ground state.", "The crystal has moments on Ag, which has no U, and in our tests on such compounds the gap in r²SCAN+U was typically a third of HSE06's."], "on_the_method": {"known_error": "We have no test on magnets or on bands as narrow as its electrons', whose masses depend strongly on the functional and the U, and whose real carriers often hop as small polarons."}}, "run_times": {"this_property": ["r²SCAN+U single point with band energies, 6 runs (22 atoms, 144 k-points, spin-polarised): from 15 s (bands at 1 k-point) to 63 s (bands at 320 k-points) on 16 vCPUs (AMD EPYC), summing to 4.1 min.", "BoltzTraP2, band interpolation and Boltzmann transport (22 atoms, 10 bands, 565 irreducible k-points): 8 s on 4 vCPUs (AMD EPYC).", "Together these used 66 vCPU-minutes."]}}